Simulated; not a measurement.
{"formula": "MgPt4CuGa2", "space_group": "R-3m", "property": "optical response and colour of a metal", "method": {"name": "r²SCAN", "program": "dft", "known_error": "In our tests on 21 metals, its reflectance near 633 nm missed the measured one by 4 percentage points in the median, but by 19 to 28 in copper, TiN and AuAl₂, and in an earlier test by 38 in VN."}, "notes": ["The spectrum is that of independent particles, without local fields or spin–orbit coupling. The free electrons' damping isn't calculated, but taken as 0.1 eV. The transitions between bands are smeared by 0.1 eV, and their lifetimes, which would smooth peaks and dips, are left out.", "A reflectance is a flat surface's at normal incidence, and the colour is that of its mirror reflection in daylight. They and ε are means over polarisations. The film is free-standing and has that mean ε, and the sunlight is AM1.5G. The sphere is far smaller than the wavelength, and a value for a range is a mean over photon energy.", "The lowest plasmon is taken as the first energy at which ε₁ rises through zero with an ε₂ under 2, or under 5 if that zero is sharp. The strongest peak of energy loss can lie far higher. Over 8 eV ε₁ often grazes zero, so the plasmon can be many eV wide, and another zero could have counted. Its energy hasn't been tested against measurement."], "structure": {"cell": {"a": 4.338, "c": 21.263}, "sites": [["Mg", "3a", 0, 0, 0], ["Pt", "6c", 0, 0, 0.1263], ["Pt", "6c", 0, 0, 0.377], ["Cu", "3b", 0, 0, 0.5], ["Ga", "6c", 0, 0, 0.2496]], "relaxed_in": "r²SCAN", "starting_structure": "a calculated one from the Alexandria database"}, "values": {"unscreened_plasma_energy_of_free_electrons_eV": 6.69, "least_unscreened_plasma_energy_over_polarisations_eV": 6.11, "polarisation_of_plasmon_and_onset": "across c", "lowest_plasmon_eV": 19.02, "interband_onset_eV": null, "reflectance_percent": {"450 nm": 44, "550 nm": 48, "633 nm": 52, "650 nm": 56}, "permittivity_at_633_nm": {"ε1": -3.9, "ε2": 9.3}, "interband_ε2": {"0.5 eV": 44, "0.75 eV": 14, "1 eV": 12, "1.25 eV": 13, "1.5 eV": 12, "2 eV": 9.0, "3 eV": 9.7, "5 eV": 6.4}, "plasmonic_quality_−ε1/ε2_at_633_nm": 0.42, "colour_CIELAB": {"L*": 75, "a*": 1, "b*": 5, "C*": 5}, "sunlight_absorbed_by_an_opaque_piece_percent": 35, "daylight_through_a_10_nm_film_percent": 38, "width_of_hyperbolic_range_eV": 0.0, "absorption_of_a_small_sphere_in_water_um2_per_um3": {"400 to 700 nm": 23, "700 to 1350 nm": 5.4}, "mean_interband_ε2_from_800_to_2500_nm": 16}, "ground_state": {"method": "r²SCAN", "program": "dft", "energy_above_hull_meV_per_atom": 70, "magnetic_order": "none"}, "notes_on_the_results": {"notes": ["The free electrons' plasma energy is 6.69 eV (7.0 across c and 6.1 along c). The plasmon is given for light polarised across c, where the crystal conducts best. That polarisation's ε₁ first rises through zero at 2.91 eV, but with an ε₂ of 9.8 that is too damped to count as a plasmon. The lowest zero that is sharp, or has little loss, is the plasmon at 19.02 eV.", "Up to 8 eV, the mean ε₂ of the transitions between bands has a local peak of 11 at 2.3 eV. For light polarised across c, the ε₂ of the transitions between bands is already over 1 at 0.3 eV, the lowest energy that is looked at, so no onset is given. A clear window, in which it stays under 1 just above the plasmon, is looked for only where the plasmon lies under 5 eV.", "At 633 nm, depending on the polarisation, it reflects 51% across c and 54% along c, a contrast of 2 points by the unrounded values.", "The absorption of a small sphere of it in water has no strong, clear peak between 0.5 and 5 eV, but rises to 56 μm² per μm³ by 5 eV. The sphere's plasmon needs ε₁ near −3.5 and a small ε₂.", "From 7.29 eV to 7.49 eV, ε₁ is negative for one polarisation and positive for another, and that is the widest of several such stretches. But to count as hyperbolic it has to be larger in size than ε₂ in both, and no such range is 0.05 eV wide. Within that stretch it comes nearest at 7.42 eV, where ε is 0.09 + 5.5i across c and −0.09 + 5.5i along c."]}, "run_times": {"this_property": ["r²SCAN single point with independent-particle optics (8 atoms, 500 k-points, 122 bands, k·p interpolation between the k-points): 89 s on 4 vCPUs (AMD EPYC)."]}}